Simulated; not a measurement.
{"material": "amorphous Ti₆₃Ta₂₄La₁₃ oxide", "nominal_atomic_percent": {"La": 4.26, "O": 67.27, "Ta": 7.86, "Ti": 20.62}, "how_its_cells_were_made": "The learned potential PET-MAD-S 1.6 cooled 6 melts of about 99 atoms (starting temperature 2800 to 3900 K) at 62 to 85 K/ps, with its pressure corrected to DFT's, to 45% of their starting temperature, and then to 300 K in a few ps. VASP, in r²SCAN+rVV10 without spin, then relaxed each glass's atoms and volume at 0 K. Springs kept the hot anions from pairing. So fast a quench leaves more disorder than a real glass has, and the composition may really crystallise or unmix.", "cell": "Number 6 of 6. One cell's values scatter about the glass's.", "atoms_in_the_cell": {"La": 4, "O": 66, "Ta": 8, "Ti": 20}, "structure": {"method": "A learned potential's quench, last relaxed in r²SCAN+rVV10 by our DFT code.", "cubic_cell_side_angstrom": 10.744, "positions_angstrom": {"La": [[0.22, 2.58, 0.77], [4.23, 0.57, 5.09], [3.33, 4.21, 3.15], [7.5, 3.18, 8.41]], "O": [[9.28, 8.86, 4.95], [8.11, 7.4, 6.44], [8.43, 0.9, 8.44], [5.59, 10.44, 9.47], [6.26, 9.61, 1.55], [5.41, 2.66, 9.69], [8.12, 6.56, 1.48], [2.9, 2.0, 10.3], [8.46, 5.36, 4.04], [7.78, 2.05, 6.14], [3.39, 3.0, 8.0], [7.7, 4.61, 6.42], [9.54, 4.36, 8.09], [9.69, 9.71, 7.52], [7.41, 7.92, 3.2], [8.97, 8.93, 10.25], [1.87, 1.05, 4.85], [6.68, 7.93, 10.62], [8.69, 10.06, 2.15], [5.19, 8.93, 4.72], [10.57, 6.07, 6.29], [6.96, 1.53, 1.22], [4.35, 5.22, 9.82], [3.5, 9.96, 0.23], [5.01, 6.43, 2.76], [5.37, 4.72, 7.21], [1.09, 3.85, 9.27], [1.97, 5.28, 7.06], [1.27, 0.38, 1.06], [6.2, 6.7, 5.0], [6.23, 4.18, 3.89], [9.42, 0.78, 0.25], [1.67, 6.58, 9.41], [4.3, 7.59, 10.44], [1.14, 8.16, 6.01], [10.15, 7.99, 1.41], [9.89, 3.45, 4.79], [3.31, 10.54, 3.1], [0.58, 9.63, 3.29], [0.52, 1.11, 9.29], [3.77, 3.16, 5.26], [0.07, 6.83, 3.8], [3.6, 6.02, 5.38], [2.84, 0.43, 8.38], [0.84, 2.52, 6.82], [2.55, 7.5, 3.69], [9.88, 0.57, 5.55], [0.72, 9.39, 9.81], [4.74, 3.28, 1.49], [5.35, 1.3, 7.18], [1.36, 4.82, 4.32], [7.02, 9.81, 6.6], [10.13, 4.51, 1.99], [7.94, 2.32, 3.39], [1.73, 7.45, 1.0], [2.64, 4.72, 0.83], [10.31, 7.33, 8.41], [2.04, 2.44, 2.52], [5.88, 7.11, 8.0], [7.26, 5.35, 9.71], [5.57, 1.35, 3.34], [10.13, 5.88, 10.3], [7.6, 10.47, 4.29], [10.51, 1.27, 3.26], [7.12, 4.51, 1.59], [8.87, 3.36, 10.5]], "Ta": [[10.09, 8.06, 6.6], [7.23, 8.62, 5.08], [9.72, 10.59, 9.52], [3.67, 4.33, 6.67], [0.22, 5.41, 8.25], [6.95, 5.9, 3.01], [8.09, 8.45, 1.2], [4.57, 1.17, 8.79]], "Ti": [[1.62, 2.33, 8.4], [0.3, 1.92, 5.15], [7.97, 3.4, 4.85], [6.88, 0.33, 2.56], [6.44, 2.91, 2.3], [2.03, 10.7, 10.24], [2.89, 6.33, 10.66], [8.32, 0.32, 6.67], [10.29, 4.98, 3.67], [8.61, 4.99, 0.26], [9.64, 10.47, 3.73], [0.9, 7.96, 2.66], [5.8, 6.52, 9.64], [1.81, 0.62, 2.9], [3.93, 3.51, 10.65], [0.17, 7.63, 10.41], [5.17, 9.27, 0.04], [4.32, 7.36, 4.2], [6.73, 6.06, 6.66], [1.56, 6.4, 5.38]]}}, "density": {"method": "The volume that VASP's r²SCAN+rVV10 gave after the learned potential's quench.", "known_error": "It was 4% from the measured density (root mean square) in 45 oxide glasses and dense films.", "g_per_cm3": 5.38}, "thermal_conductivity": {"method": "Calculated by the harmonic theory of Allen and Feldman, in r²SCAN+rVV10 without spin, by our plane-wave PAW DFT code. That relaxed the cell's atoms again at its volume, to 0.003 eV/Å, and found its force constants by perturbation theory, at 500 eV and Γ. They were interpolated to 4×4×4 wavevectors, with the long-ranged forces of the Born charges. A mode's diffusivity sums its couplings to the others by the heat flux, and we gave that sum's delta function a Gaussian's standard deviation of 1.2 meV, which is four spacings of the lower half of the modes. The modes have Bose–Einstein statistics, and the structure is frozen at every temperature. Anharmonicity, the long free paths of sound waves, any electrons' heat and a film's interfaces are left out.", "known_error": "It usually reads low, and it failed its check on films. For about 55 bulk oxide glasses at room temperature, it gave a median 0.8 of the measured value, and 0.65 to 1.1 for eight in ten. About a quarter of those were measured as diffusivities, which we multiplied by our own heat capacities. For 19 oxide and nitride films the median was 0.8 too, but that range was 0.5 to 1.6, and it predicted the changes between one laboratory's films no better than assuming none. In–Zn and In–Ga–Zn oxides read 0.45 to 0.75, and no oxide of Hf or Zr could be checked. Other temperatures are nearly unchecked, and the cold values can be much lower still, as Si₃N₄'s was at 100 K.", "at_300_k_w_per_m_k": 0.883, "along_x_y_and_z_at_300_k_w_per_m_k": [0.913, 0.927, 0.81], "by_temperature_w_per_m_k": {"100 K": 0.412, "150 K": 0.588, "200 K": 0.718, "250 K": 0.814, "300 K": 0.883, "400 K": 0.972, "500 K": 1.02, "600 K": 1.05}}, "dielectric_response": {"method": "Perturbation theory in r²SCAN+rVV10 by our DFT code, on a shifted 2×2×2 mesh, with the ions' part from the harmonic modes at Γ. One soft mode can dominate that part in a cell.", "known_error": "These weren't themselves checked against measurements. In 356 oxide cells both constants were a median 2% above those of a method in VASP, whose static constant erred by about 25% against measured oxides. That one was 1.6 to 1.8 times too high for five of nine films with much La or Zr, and only 0.4 to 0.6 of the four highest measured constants, those of Nb₂O₅, SrTa₂O₆, LaLuO₃ and a bismuth borate.", "electronic_dielectric_constant": 4.83, "static_dielectric_constant": 22.7, "mean_born_charges_e": {"La": 4.57, "O": -2.52, "Ta": 5.98, "Ti": 5.02}}, "run_times": ["r²SCAN+rVV10 relaxation, perturbation theory with a field and Allen–Feldman sums in our DFT code (98 atoms): 500 s on 16 vCPUs (AMD EPYC)."]}